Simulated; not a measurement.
{"material": "amorphous SiO₂/largely crystalline HfO₂ with an oxide layer of 75% Y and 25% Ta", "family": "dipole layers between amorphous silica and largely crystalline hafnia", "design": {"dopant": "Y", "codopant": "Ta", "share": 25}, "added_cations_1e14_per_cm2": {"Ta": 1.81, "Y": 5.44}, "method": "Learned potentials made this structure. NEP89 quenched the two films, and PET-MAD relaxed them, and then, with every mass set to 25 u, melted the middle of the stack at 5000 K, held it at 3200 K for 4.5 ps, cooled it to 1400 K in 9 ps and then to 100 K, and relaxed it. r²SCAN at 500 eV (PAW, Γ point, dipole correction) then relaxed it for up to 12 steps, towards 0.12 eV/Å. Atoms tagged 0 stayed where the potentials put them, and those tagged 2 moved as one body. The undoped stacks' and crystalline oxides' values were calculated beforehand in the DFT code, with the same PAW files. A threshold shift is the vacuum step of a blank, which is the same stack with a layer of HfO₂, less this stack's.", "check_against_measurements": "This method missed its check: for six elements, differences between mean shifts were 0.32 V off, where 0.25 was allowed and predicting no change gives 0.44. That supports a large change's direction, and not its size. The other quantities are unchecked. Measured with Y alone, in other stacks: −0.14 V for 0.1 nm of its oxide, and −0.22 V for 0.7 nm (Zheng et al., IEEE Transactions on Electron Devices, 2022).", "limits": "There is no silicon channel, gate metal or fixed charge, and the layer was put at the interface by hand. The potentials have no explicit long-range electrostatics. PET-MAD's energies favour large dipoles more than r²SCAN's do, so it probably exaggerates differences between layers. The slab's free faces can set its gap. The melt's height is fixed by an assumed volume for each oxide, which the added thickness mostly repeats.", "note": "This is one small glass. Its step scatters from glass to glass by 0.6 to 1.2 V, depending on the layer, so only the mean of many is a prediction. A state's shares are as the DFT code divides it among the atoms, and another division would give other shares.", "zero_of_the_shifts": "The blank only adds HfO₂ to HfO₂, which should shift nothing, yet its vacuum step lies 0.26 ± 0.05 V from that of the stack with no layer, for an unknown cause. So the zero of these shifts is unsure by about that much, and those from the blank were mostly more negative than the measured ones. This layer's mean shift is negative from the blank and positive from the stack with no layer, so the calculation doesn't show which way it moves a threshold.", "threshold_shift_of_all_cells_V": {"mean": -0.205, "standard_error": 0.072, "cells": 128, "mean_from_the_stack_with_no_layer": 0.06}, "r2SCAN": {"vacuum_step_hafnia_less_silica_eV": -0.305, "slab_gap_eV": 3.912, "highest_filled_state_shares": {"O": 0.95, "Si": 0.0, "Hf": 0.05, "Ta": 0.0, "Y": 0.0}, "lowest_empty_state_shares": {"O": 0.57, "Si": 0.11, "Hf": 0.1, "Ta": 0.09, "Y": 0.12}, "threshold_shift_V": -1.321, "largest_force_left_eV_per_angstrom": 0.1, "dopants": {"Ta": {"effective_coordination_number": 5.16, "oxygen_bond_angstrom": 1.977, "share_of_its_oxygens_on_Si": 0.18, "share_of_its_oxygens_on_Hf": 0.55}, "Y": {"effective_coordination_number": 5.33, "oxygen_bond_angstrom": 2.284, "share_of_its_oxygens_on_Si": 0.3, "share_of_its_oxygens_on_Hf": 0.67}}, "Si_O_Si_bridges": 44, "oxygens_on_one_Si": 8, "O_O_bonds": 0}, "structure_from_the_learned_potentials": {"cell_angstrom": [10.5, 10.5, 30.0], "elements": "O O O Si O Si Si Si O O O O O O Si O Si Si O O O O O O Si O Si O O Si Si Si O Si O O O Si Si O O O O O O O O Si O O O Si O Si O O O O O O Si O Si O Si O Si O Si O Si O O O O O O O Hf O O O O O O Hf Hf Hf O Hf O Hf O O Hf O O O O O O O O O O Hf O O Hf O O O O Hf O Hf Hf O O O O Hf O Hf O O Hf O O O Hf Hf O O Hf Hf Hf Hf O Hf Hf O O Hf Ta Y O O O O O Ta O O O Y O O O O Y Y Y O O Y", "tags": "1010001111111110011110001100010101011111001110111010111000000010011100001121121121221222111112221212112112221122111122222121122111112122222122211111111111111111111111", "positions_angstrom": [[7.6, 7.134, 11.119], [4.009, 0.845, 6.048], [9.251, 9.749, 15.244], [4.506, 9.771, 6.162], [3.148, 3.468, 6.515], [2.521, 4.906, 7.111], [3.773, 3.482, 9.219], [9.011, 2.955, 9.546], [6.025, 1.228, 12.124], [9.982, 4.388, 13.605], [10.131, 2.01, 14.905], [9.539, 8.269, 12.623], [1.503, 3.832, 12.035], [5.357, 9.784, 14.953], [6.581, 2.312, 13.228], [4.399, 2.02, 8.408], [7.486, 9.611, 6.354], [1.365, 2.61, 10.972], [3.038, 0.552, 13.866], [1.915, 1.146, 11.547], [6.962, 9.336, 12.302], [7.993, 0.663, 6.212], [10.472, 0.589, 6.597], [8.596, 8.468, 5.94], [5.726, 10.253, 11.586], [6.359, 5.25, 10.18], [9.773, 7.464, 6.495], [3.448, 8.718, 5.451], [9.188, 4.302, 8.625], [2.665, 10.463, 12.429], [3.411, 1.947, 7.11], [9.091, 3.193, 14.305], [0.634, 7.739, 5.606], [9.532, 0.747, 15.82], [2.069, 1.305, 7.768], [1.662, 9.124, 12.533], [8.533, 7.448, 17.069], [8.226, 8.517, 11.592], [0.986, 4.847, 13.177], [7.618, 3.025, 10.377], [2.666, 6.396, 6.403], [0.243, 10.16, 8.993], [8.86, 9.158, 10.252], [2.303, 3.073, 9.746], [1.986, 4.726, 14.408], [9.349, 5.873, 6.423], [5.89, 9.961, 10.022], [0.624, 7.938, 12.085], [0.587, 7.878, 10.477], [8.902, 1.745, 8.491], [6.236, 3.754, 12.513], [9.834, 4.478, 7.136], [4.789, 3.4, 10.448], [6.292, 3.829, 10.885], [10.302, 2.613, 10.503], [1.863, 9.152, 7.291], [10.144, 7.732, 8.072], [6.03, 9.548, 5.581], [9.42, 3.087, 6.331], [0.948, 4.583, 7.285], [9.185, 1.55, 6.891], [3.348, 5.159, 8.468], [6.068, 6.767, 10.594], [7.209, 9.273, 7.917], [2.166, 7.961, 6.177], [8.209, 2.262, 13.274], [10.178, 8.702, 9.388], [5.121, 7.065, 11.848], [1.078, 0.036, 7.653], [4.611, 9.432, 7.76], [5.838, 8.989, 8.715], [5.655, 7.423, 9.103], [5.409, 0.799, 17.158], [8.773, 9.666, 18.514], [1.661, 4.3, 24.496], [8.394, 2.048, 19.082], [10.304, 3.963, 17.067], [4.1, 0.791, 24.546], [9.886, 0.721, 19.0], [5.792, 4.29, 20.951], [1.696, 2.553, 22.54], [0.578, 4.337, 20.868], [1.66, 0.8, 24.493], [6.913, 7.794, 24.497], [0.41, 0.695, 20.783], [5.538, 4.294, 23.023], [0.29, 4.297, 23.021], [8.206, 6.043, 24.121], [5.657, 2.934, 18.758], [1.896, 2.662, 20.446], [8.004, 4.824, 17.934], [4.671, 7.743, 19.415], [5.827, 8.08, 17.666], [4.103, 4.293, 24.547], [5.537, 0.792, 23.024], [9.351, 0.796, 24.549], [1.022, 9.331, 18.748], [1.698, 9.545, 22.539], [5.876, 7.606, 20.926], [9.354, 4.295, 24.546], [0.273, 5.935, 18.875], [8.386, 4.273, 20.422], [9.669, 2.548, 22.731], [3.126, 2.472, 18.628], [6.982, 7.286, 15.151], [8.204, 9.543, 24.122], [9.674, 9.548, 22.733], [4.421, 2.543, 22.733], [4.492, 1.004, 19.085], [2.756, 4.595, 17.209], [6.948, 6.046, 22.538], [9.672, 6.045, 22.728], [3.095, 7.805, 20.826], [6.964, 2.716, 20.416], [0.549, 7.756, 16.609], [1.75, 6.169, 20.406], [8.203, 2.545, 24.124], [4.423, 9.542, 22.731], [6.949, 9.539, 22.54], [6.912, 4.297, 24.494], [1.662, 7.794, 24.49], [4.179, 4.45, 18.685], [1.699, 6.042, 22.534], [9.873, 7.923, 18.591], [8.463, 7.093, 19.715], [4.423, 6.043, 22.731], [0.287, 0.798, 23.023], [3.148, 6.596, 18.667], [0.502, 2.633, 18.983], [5.714, 5.895, 18.921], [2.051, 9.518, 20.486], [3.633, 4.88, 15.527], [9.354, 7.793, 24.543], [3.783, 9.53, 18.954], [0.29, 7.794, 23.018], [5.541, 7.792, 23.024], [2.954, 6.042, 24.119], [2.953, 2.544, 24.122], [4.103, 7.792, 24.547], [7.141, 5.942, 20.499], [2.954, 9.541, 24.121], [6.946, 2.543, 22.541], [6.91, 0.794, 24.494], [6.808, 6.33, 17.077], [9.738, 4.32, 18.793], [9.478, 7.608, 15.159], [8.082, 3.894, 15.302], [5.858, 2.078, 14.647], [5.458, 4.782, 16.518], [0.104, 0.82, 17.054], [2.987, 0.874, 20.569], [4.199, 0.832, 15.431], [4.156, 9.875, 11.939], [8.06, 1.114, 16.364], [0.897, 6.48, 12.776], [1.526, 2.626, 16.85], [0.527, 7.82, 20.795], [3.512, 2.646, 15.636], [5.769, 1.03, 20.633], [3.79, 6.892, 15.304], [2.487, 8.422, 17.063], [7.015, 9.612, 16.592], [5.25, 7.825, 13.932], [3.044, 4.424, 20.318], [2.884, 0.029, 16.473], [6.849, 2.881, 16.761]]}, "structure_after_r2SCAN": {"cell_angstrom": [10.5, 10.5, 30.0], "elements": "O O O Si O Si Si Si O O O O O O Si O Si Si O O O O O O Si O Si O O Si Si Si O Si O O O Si Si O O O O O O O O Si O O O Si O Si O O O O O O Si O Si O Si O Si O Si O Si O O O O O O O Hf O O O O O O Hf Hf Hf O Hf O Hf O O Hf O O O O O O O O O O Hf O O Hf O O O O Hf O Hf Hf O O O O Hf O Hf O O Hf O O O Hf Hf O O Hf Hf Hf Hf O Hf Hf O O Hf Ta Y O O O O O Ta O O O Y O O O O Y Y Y O O Y", "tags": "1010001111111110011110001100010101011111001110111010111000000010011100001121121121221222111112221212112112221122111122222121122111112122222122211111111111111111111111", "positions_angstrom": [[7.581, 7.196, 11.142], [4.009, 0.845, 6.048], [9.154, 10.0, 15.065], [4.506, 9.771, 6.162], [3.148, 3.468, 6.515], [2.521, 4.906, 7.111], [3.763, 3.51, 9.192], [9.009, 2.959, 9.543], [5.921, 1.309, 12.047], [9.824, 4.457, 13.269], [10.066, 2.242, 14.751], [9.524, 8.34, 12.586], [1.536, 3.877, 12.013], [5.274, 9.978, 14.861], [6.494, 2.382, 13.154], [4.399, 2.02, 8.408], [7.486, 9.611, 6.354], [1.363, 2.657, 10.949], [2.978, 0.693, 13.77], [1.895, 1.169, 11.453], [6.947, 9.433, 12.26], [7.993, 0.663, 6.212], [10.472, 0.589, 6.597], [8.596, 8.468, 5.94], [5.689, 10.315, 11.546], [6.446, 5.296, 10.139], [9.773, 7.464, 6.495], [3.448, 8.718, 5.451], [9.188, 4.302, 8.625], [2.635, 10.522, 12.375], [3.411, 1.947, 7.11], [8.967, 3.33, 14.096], [0.634, 7.739, 5.606], [9.439, 0.98, 15.657], [2.069, 1.305, 7.768], [1.642, 9.177, 12.51], [8.255, 7.878, 16.936], [8.202, 8.59, 11.569], [0.88, 4.884, 13.103], [7.604, 3.026, 10.345], [2.666, 6.396, 6.403], [0.243, 10.16, 8.993], [8.83, 9.19, 10.21], [2.294, 3.104, 9.711], [1.694, 4.7, 14.468], [9.349, 5.873, 6.423], [5.865, 9.989, 9.993], [0.613, 7.982, 12.067], [0.568, 7.904, 10.462], [8.902, 1.745, 8.491], [6.207, 3.835, 12.447], [9.834, 4.478, 7.136], [4.795, 3.494, 10.395], [6.307, 3.879, 10.83], [10.295, 2.65, 10.502], [1.863, 9.152, 7.291], [10.144, 7.732, 8.072], [6.03, 9.548, 5.581], [9.42, 3.087, 6.331], [0.948, 4.583, 7.285], [9.185, 1.55, 6.891], [3.348, 5.159, 8.468], [6.074, 6.785, 10.59], [7.209, 9.273, 7.917], [2.166, 7.961, 6.177], [8.117, 2.266, 13.172], [10.158, 8.713, 9.379], [5.09, 7.079, 11.802], [1.078, 0.036, 7.653], [4.611, 9.432, 7.76], [5.838, 8.989, 8.715], [5.655, 7.423, 9.103], [5.302, 1.036, 17.067], [8.584, 10.004, 18.39], [1.457, 4.617, 24.297], [8.209, 2.377, 18.875], [10.121, 4.323, 16.882], [3.896, 1.108, 24.347], [9.719, 1.061, 18.802], [5.58, 4.59, 20.739], [1.492, 2.87, 22.341], [0.359, 4.641, 20.645], [1.456, 1.117, 24.294], [6.708, 8.112, 24.298], [0.222, 1.027, 20.576], [5.333, 4.611, 22.824], [0.085, 4.614, 22.822], [8.002, 6.36, 23.922], [5.497, 3.213, 18.577], [1.706, 2.97, 20.243], [7.831, 5.137, 17.708], [4.458, 8.043, 19.222], [5.583, 8.356, 17.457], [3.898, 4.61, 24.348], [5.333, 1.109, 22.825], [9.146, 1.113, 24.35], [0.841, 9.613, 18.571], [1.494, 9.862, 22.34], [5.671, 7.927, 20.726], [9.149, 4.612, 24.348], [0.075, 6.265, 18.699], [8.174, 4.601, 20.203], [9.465, 2.865, 22.532], [2.955, 2.768, 18.463], [6.855, 7.35, 14.959], [8.0, 9.86, 23.923], [9.47, 9.865, 22.534], [4.217, 2.86, 22.534], [4.304, 1.296, 18.94], [2.636, 4.881, 17.039], [6.743, 6.363, 22.339], [9.468, 6.362, 22.528], [2.896, 8.099, 20.661], [6.782, 3.027, 20.234], [0.308, 7.991, 16.486], [1.56, 6.49, 20.211], [7.999, 2.862, 23.925], [4.218, 9.859, 22.532], [6.744, 9.856, 22.341], [6.708, 4.614, 24.295], [1.458, 8.111, 24.291], [4.034, 4.699, 18.525], [1.494, 6.359, 22.336], [9.67, 8.247, 18.449], [8.249, 7.392, 19.53], [4.218, 6.36, 22.532], [0.082, 1.116, 22.824], [2.892, 6.955, 18.468], [0.325, 2.959, 18.763], [5.501, 6.194, 18.744], [1.876, 9.826, 20.306], [3.512, 5.054, 15.36], [9.15, 8.11, 24.344], [3.595, 9.841, 18.829], [0.085, 8.111, 22.82], [5.336, 8.109, 22.825], [2.749, 6.359, 23.92], [2.748, 2.862, 23.923], [3.898, 8.109, 24.348], [6.922, 6.263, 20.321], [2.75, 9.858, 23.922], [6.742, 2.86, 22.342], [6.705, 1.111, 24.295], [6.61, 6.61, 16.914], [9.573, 4.639, 18.628], [9.256, 7.842, 15.052], [7.958, 4.064, 15.06], [5.762, 2.215, 14.566], [5.308, 5.008, 16.366], [0.009, 1.092, 16.888], [2.797, 1.192, 20.413], [4.108, 1.016, 15.36], [4.131, 9.892, 11.919], [7.984, 1.374, 16.224], [0.906, 6.52, 12.722], [1.321, 2.994, 16.579], [0.319, 8.137, 20.596], [3.423, 2.844, 15.517], [5.582, 1.341, 20.47], [3.622, 7.039, 15.072], [2.256, 8.646, 16.927], [6.901, 9.902, 16.565], [5.131, 8.003, 13.828], [2.835, 4.75, 20.114], [2.78, 0.213, 16.364], [6.768, 3.149, 16.62]]}, "run_times": ["melt and quench of 2 cells with the learned potential PET-MAD, 64 runs (166 atoms): 3,038 to 5,411 s each on 4 vCPUs (AMD EPYC).", "r²SCAN relaxation, 128 runs (166 atoms): 117 to 782 s each on 16 vCPUs (AMD EPYC, Intel Xeon).", "HSE06 single point, 4 runs (166 atoms): 373 to 841 s each on 16 vCPUs (AMD EPYC, Intel Xeon)."]}